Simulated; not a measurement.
{"formula": "C16H14N4O4", "space_group": "P-1", "property": "effective masses", "method": {"name": "r²SCAN+rVV10 without spin–orbit coupling or phonons, as the bare bands' conductivity masses, averaged over each edge's carriers at 300 K", "program": "The DFT code and BoltzTraP2 26.3.1"}, "notes": ["A carrier's mass is the harmonic mean over directions.", "The distance to the next band is the least at one k-point, among the states within 0.1 eV of the edge.", "A density-of-states mass gives the effective density of states at 300 K, and can lie under the conductivity mass where a band isn't parabolic.", "Values are capped at 50 mₑ. A heavier mass is only rough, and the interpolation's noise can make it far too light.", "Coordinates of k are in the reciprocal axes of the conventional cell."], "caution": "The crystal's structure or ground state is in some doubt; see the notes after the results.", "values": {"electron_mass_mₑ": 21, "electron_masses_by_direction_mₑ": {"at 25° from [01−1]": 10, "at 17° from c": 30, "at 6° from the normal to the bc plane": "over 50"}, "electron_density_of_states_mass_mₑ": 11, "effective_density_of_conduction_states_at_300_K_per_cm3": 9.7e+20, "conduction_bottom_at": "zone-boundary point k = (0, 0, 0.5)", "distance_to_the_next_conduction_band_eV": 0.0, "hole_mass_mₑ": 18, "hole_masses_by_direction_mₑ": {"at 5° from a": 7.4, "at 19° from the normal to the ac plane": "over 50", "at 15° from [1−1−1]": "over 50"}, "hole_density_of_states_mass_mₑ": 11, "effective_density_of_valence_states_at_300_K_per_cm3": 9.1e+20, "valence_top_at": "zone-boundary point k = (0.5, 0.5, 0)", "distance_to_the_next_valence_band_eV": 0.04}, "structure": {"cell": {"a": 6.892, "b": 10.037, "c": 11.114, "alpha": 72.4, "beta": 83.26, "gamma": 69.48}, "sites": [["C", "2i", 0.1109, 0.3007, 0.4192], ["C", "2i", 0.1311, 0.1675, 0.4011], ["C", "2i", 0.1226, 0.657, 0.2408], ["C", "2i", 0.1344, 0.4181, 0.317], ["C", "2i", 0.1764, 0.1494, 0.2796], ["C", "2i", 0.1796, 0.3981, 0.1939], ["C", "2i", 0.1997, 0.2616, 0.1766], ["C", "2i", 0.2005, 0.525, 0.096], ["C", "2i", 0.2875, 0.0364, 0.8698], ["C", "2i", 0.2866, 0.763, 0.8703], ["C", "2i", 0.291, 0.6229, 0.8702], ["C", "2i", 0.3233, 0.8615, 0.7586], ["C", "2i", 0.3346, 0.5814, 0.757], ["C", "2i", 0.3647, 0.821, 0.6467], ["C", "2i", 0.3703, 0.6815, 0.6467], ["C", "2i", 0.3916, 0.3957, 0.6531], ["H", "2i", 0.0708, 0.3216, 0.5107], ["H", "2i", 0.1082, 0.078, 0.4781], ["H", "2i", 0.0995, 0.7629, 0.2571], ["H", "2i", 0.1344, 0.0372, 0.9095], ["H", "2i", 0.2302, 0.2398, 0.0852], ["H", "2i", 0.2513, 0.7921, 0.9578], ["H", "2i", 0.2832, 0.4173, 0.9602], ["H", "2i", 0.2971, 0.1471, 0.8489], ["H", "2i", 0.2786, 0.4644, 0.5786], ["H", "2i", 0.406, 0.9589, 0.9384], ["H", "2i", 0.3929, 0.2819, 0.6784], ["H", "2i", 0.3951, 0.8972, 0.5604], ["H", "2i", 0.4006, 0.6521, 0.5589], ["H", "2i", 0.4535, 0.6012, 0.3785], ["O", "2i", 0.1878, 0.9071, 0.3561], ["O", "2i", 0.2274, -0.0066, 0.1543], ["O", "2i", 0.3224, 0.9994, 0.7532], ["O", "2i", 0.3351, 0.4429, 0.7653], ["N", "2i", 0.1101, 0.5485, 0.34], ["N", "2i", 0.1649, 0.6528, 0.121], ["N", "2i", 0.1987, 0.0078, 0.2618], ["N", "2i", 0.2562, 0.5159, 0.9768]], "relaxed_in": "r²SCAN+rVV10", "starting_structure": "a measured one from the Crystallography Open Database"}, "ground_state": {"method": "r²SCAN+rVV10", "program": "dft", "energy_above_hull_meV_per_atom": 324, "magnetic_order": "none"}, "notes_on_the_results": {"notes": ["Electrons, whose edge lies at the zone-boundary point k = (0, 0, 0.5): 10.3 mₑ at 25° from [01−1], 30.0 at 17° from c and 67 at 6° from the normal to the bc plane, with a harmonic mean of 20.6. Their density-of-states mass, with all bands and valleys, is 11.4 mₑ. At the edge's own wavevector, the next band lies 0.05 eV higher. Among the states within 0.1 eV of the edge, that vertical distance falls to zero.", "Holes, whose edge lies at the zone-boundary point k = (0.5, 0.5, 0): 7.42 mₑ at 5° from a, 59 at 19° from the normal to the ac plane and 75 at 15° from [1−1−1], with a harmonic mean of 18.2. Their density-of-states mass, with all bands and valleys, is 11.0 mₑ. At the edge's own wavevector, the next band lies 0.32 eV lower. Among the states within 0.1 eV of the edge, that vertical distance falls to about 0.04 eV.", "The remaining notes are on the crystal's structure and ground state.", "Its volume ends 8% smaller than in the measured structure from which it began. The calculation leaves out thermal and zero-point expansion.", "In our tests on crystals of molecules, so narrow a gap in r²SCAN+rVV10 was typically 25 to 40% narrower than HSE06's, which may itself be too narrow."], "on_the_method": {"known_error": "We have no test on crystals of molecules or on bands as narrow as its electrons' and holes', whose masses depend strongly on the functional, and whose real carriers often hop as small polarons."}}, "run_times": {"this_property": ["r²SCAN+rVV10 single point with band energies, 6 runs (76 atoms, 18 k-points): from 11 s (bands at 1 k-point) to 2.9 min (bands at 320 k-points) on 16 vCPUs, summing to 6.5 min.", "BoltzTraP2, band interpolation and Boltzmann transport (76 atoms, 4 bands, 218 irreducible k-points): 3 s on 4 vCPUs (Intel Xeon).", "Together these used 1.7 vCPU-hours."]}}